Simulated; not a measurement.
{"series": "the reactions of one bond (at Si2–Si7, one of the stack's own Si–Si bonds) in a stack of SiO₂ on relaxed Si₀.₅Ge₀.₅(001), by the reagent", "what_changes": "the reagent", "about": "These values are gathered from the members' own records, and the series may have further members that aren't given here. A pair of members is compared in the methods that have both. The methods disagree on it if two put it in opposite orders, each by more than any stated margin, and it's otherwise too close to tell if one is within that margin. Signs are counted likewise. A percentage is null where the mean size is within the margin. Agreement between methods doesn't show that they're right.", "quantities": [{"quantity": "the barrier from the start, in eV", "methods_and_checks": ["Plane-wave PAW DFT, with waves that fade out about a cutoff of 510 eV and end at 561, the one k-point (¼, ¼, ¼) and 0.01 eV of Gaussian smearing. A learned potential proposed each route, and r²SCAN and HSE06 each relaxed its ends and its elastic band, unless a member's note says otherwise. The other hybrids are single points on HSE06's path, and the other functionals on r²SCAN's. Each member has its own lowest route, so the partner atoms can differ, as well as what the series changes. A route has a start and an end. Each is this route's own local minimum, with the reactants or the products side by side, and their lowest form can lie well under it. Against 10 measured activation energies of H₂'s reaction with dangling bonds and of the H's loss, with zero-point terms, HSE06 was 0.35 eV off on average (16% of their size). That missed our marks, but beat predicting no change between like cases. The others' mean misses were: HISS 0.36 eV (17%), r²SCAN 0.39 eV (18%). At the Si and Ge of a channel, its barriers counted from H₂ in the gas were on average 0.33 eV too low (21%), and its energies to free an H atom 0.48 eV too high (18%). Some of the measured barriers count from H₂ dissolved in the oxide, which could move that first error by 0.1 eV (6%) either way. Those are all in Si, SiGe, SiC or SiO₂, and no other material's, passivant's or step's energy was checked."], "members": [{"member": "H that leaves", "note": "The step is Si–H–Si → Si–Si + H on a nearby anion, in a cell of charge +1. In r²SCAN another route's end, with the products placed otherwise, lies 0.10 eV under this one's, so the barrier from there is that much higher.", "HSE06": 1.83, "HISS": 2.08, "r²SCAN": 1.86}, {"member": "HF", "note": "The step is Si–Si + HF → Si–F + H–Si.", "HSE06": 1.65, "HISS": 1.8, "r²SCAN": 1.5, "r²SCAN+rVV10": 1.5, "RPBE": 1.39}, {"member": "H₂", "note": "The step is Si–Si + H₂ → Si–H + H–Si.", "HSE06": 2.07, "HISS": 2.26, "r²SCAN": 1.99, "r²SCAN+rVV10": 1.98, "RPBE": 1.9}, {"member": "H₂O", "note": "The step is Si–Si + H₂O → Si–OH + H–Si.", "HSE06": 1.88, "HISS": 2.1, "r²SCAN": 1.75, "r²SCAN+rVV10": 1.74, "RPBE": 1.62}], "agreement": {"margin": 0.05, "all methods": {"on_each_member's_sign": {"agree": 4, "disagree": 0}, "on_each_pair's_order": {"agree": 5, "disagree": 0, "too_close_to_tell": 1}}, "HISS against HSE06": {"on_each_member's_sign": {"agree": 4, "disagree": 0}, "on_each_pair's_order": {"agree": 5, "disagree": 0, "too_close_to_tell": 1}, "mean_difference": 0.203, "mean_absolute_difference_as_percent_of_the_mean_size": 10.9, "mean_absolute_difference_in_changes_between_members_as_percent_of_their_mean_size": 25.2}, "r²SCAN against HSE06": {"on_each_member's_sign": {"agree": 4, "disagree": 0}, "on_each_pair's_order": {"agree": 5, "disagree": 0, "too_close_to_tell": 1}, "mean_difference": -0.0825, "mean_absolute_difference_as_percent_of_the_mean_size": 5.2, "mean_absolute_difference_in_changes_between_members_as_percent_of_their_mean_size": 45.0}, "r²SCAN+rVV10 against HSE06": {"on_each_member's_sign": {"agree": 3, "disagree": 0}, "on_each_pair's_order": {"agree": 3, "disagree": 0}, "mean_difference": -0.127, "mean_absolute_difference_as_percent_of_the_mean_size": 6.8, "mean_absolute_difference_in_changes_between_members_as_percent_of_their_mean_size": 14.3}, "RPBE against HSE06": {"on_each_member's_sign": {"agree": 3, "disagree": 0}, "on_each_pair's_order": {"agree": 3, "disagree": 0}, "mean_difference": -0.23, "mean_absolute_difference_as_percent_of_the_mean_size": 12.3, "mean_absolute_difference_in_changes_between_members_as_percent_of_their_mean_size": 21.4}}}, {"quantity": "the reverse barrier, in eV", "methods_and_checks": ["Plane-wave PAW DFT, with waves that fade out about a cutoff of 510 eV and end at 561, the one k-point (¼, ¼, ¼) and 0.01 eV of Gaussian smearing. A learned potential proposed each route, and r²SCAN and HSE06 each relaxed its ends and its elastic band, unless a member's note says otherwise. The other hybrids are single points on HSE06's path, and the other functionals on r²SCAN's. Each member has its own lowest route, so the partner atoms can differ, as well as what the series changes. A route has a start and an end. Each is this route's own local minimum, with the reactants or the products side by side, and their lowest form can lie well under it. Against 10 measured activation energies of H₂'s reaction with dangling bonds and of the H's loss, with zero-point terms, HSE06 was 0.35 eV off on average (16% of their size). That missed our marks, but beat predicting no change between like cases. The others' mean misses were: HISS 0.36 eV (17%), r²SCAN 0.39 eV (18%). At the Si and Ge of a channel, its barriers counted from H₂ in the gas were on average 0.33 eV too low (21%), and its energies to free an H atom 0.48 eV too high (18%). Some of the measured barriers count from H₂ dissolved in the oxide, which could move that first error by 0.1 eV (6%) either way. Those are all in Si, SiGe, SiC or SiO₂, and no other material's, passivant's or step's energy was checked."], "members": [{"member": "H that leaves", "note": "The step is Si–H–Si → Si–Si + H on a nearby anion, in a cell of charge +1. In r²SCAN another route's end, with the products placed otherwise, lies 0.10 eV under this one's, so the barrier from there is that much higher.", "HSE06": 1.42, "HISS": 1.61, "r²SCAN": 1.31}, {"member": "HF", "note": "The step is Si–Si + HF → Si–F + H–Si.", "HSE06": 1.74, "HISS": 1.94, "r²SCAN": 1.72, "r²SCAN+rVV10": 1.71, "RPBE": 1.48}, {"member": "H₂", "note": "The step is Si–Si + H₂ → Si–H + H–Si.", "HSE06": 1.14, "HISS": 1.34, "r²SCAN": 1.09, "r²SCAN+rVV10": 1.07, "RPBE": 0.94}, {"member": "H₂O", "note": "The step is Si–Si + H₂O → Si–OH + H–Si.", "HSE06": 1.59, "HISS": 1.84, "r²SCAN": 1.55, "r²SCAN+rVV10": 1.54, "RPBE": 1.34}], "agreement": {"margin": 0.05, "all methods": {"on_each_member's_sign": {"agree": 4, "disagree": 0}, "on_each_pair's_order": {"agree": 6, "disagree": 0}}, "HISS against HSE06": {"on_each_member's_sign": {"agree": 4, "disagree": 0}, "on_each_pair's_order": {"agree": 6, "disagree": 0}, "mean_difference": 0.21, "mean_absolute_difference_as_percent_of_the_mean_size": 14.3, "mean_absolute_difference_in_changes_between_members_as_percent_of_their_mean_size": 9.1}, "r²SCAN against HSE06": {"on_each_member's_sign": {"agree": 4, "disagree": 0}, "on_each_pair's_order": {"agree": 6, "disagree": 0}, "mean_difference": -0.055, "mean_absolute_difference_as_percent_of_the_mean_size": 3.7, "mean_absolute_difference_in_changes_between_members_as_percent_of_their_mean_size": 14.2}, "r²SCAN+rVV10 against HSE06": {"on_each_member's_sign": {"agree": 3, "disagree": 0}, "on_each_pair's_order": {"agree": 3, "disagree": 0}, "mean_difference": -0.05, "mean_absolute_difference_as_percent_of_the_mean_size": 3.4, "mean_absolute_difference_in_changes_between_members_as_percent_of_their_mean_size": 6.7}, "RPBE against HSE06": {"on_each_member's_sign": {"agree": 3, "disagree": 0}, "on_each_pair's_order": {"agree": 3, "disagree": 0}, "mean_difference": -0.237, "mean_absolute_difference_as_percent_of_the_mean_size": 15.9, "mean_absolute_difference_in_changes_between_members_as_percent_of_their_mean_size": 10.0}}}, {"quantity": "the reaction energy, in eV", "methods_and_checks": ["Plane-wave PAW DFT, with waves that fade out about a cutoff of 510 eV and end at 561, the one k-point (¼, ¼, ¼) and 0.01 eV of Gaussian smearing. A learned potential proposed each route, and r²SCAN and HSE06 each relaxed its ends and its elastic band, unless a member's note says otherwise. The other hybrids are single points on HSE06's path, and the other functionals on r²SCAN's. Each member has its own lowest route, so the partner atoms can differ, as well as what the series changes. A route has a start and an end. Each is this route's own local minimum, with the reactants or the products side by side, and their lowest form can lie well under it. Against 10 measured activation energies of H₂'s reaction with dangling bonds and of the H's loss, with zero-point terms, HSE06 was 0.35 eV off on average (16% of their size). That missed our marks, but beat predicting no change between like cases. The others' mean misses were: HISS 0.36 eV (17%), r²SCAN 0.39 eV (18%). At the Si and Ge of a channel, its barriers counted from H₂ in the gas were on average 0.33 eV too low (21%), and its energies to free an H atom 0.48 eV too high (18%). Some of the measured barriers count from H₂ dissolved in the oxide, which could move that first error by 0.1 eV (6%) either way. Those are all in Si, SiGe, SiC or SiO₂, and no other material's, passivant's or step's energy was checked."], "members": [{"member": "H that leaves", "note": "The step is Si–H–Si → Si–Si + H on a nearby anion, in a cell of charge +1. In r²SCAN another route's end, with the products placed otherwise, lies 0.10 eV under this one's, so the barrier from there is that much higher.", "HSE06": 0.41, "HISS": 0.47, "r²SCAN": 0.56}, {"member": "HF", "note": "The step is Si–Si + HF → Si–F + H–Si.", "HSE06": -0.09, "HISS": -0.14, "r²SCAN": -0.22, "r²SCAN+rVV10": -0.21, "RPBE": -0.09}, {"member": "H₂", "note": "The step is Si–Si + H₂ → Si–H + H–Si.", "HSE06": 0.92, "HISS": 0.93, "r²SCAN": 0.9, "r²SCAN+rVV10": 0.91, "RPBE": 0.96}, {"member": "H₂O", "note": "The step is Si–Si + H₂O → Si–OH + H–Si.", "HSE06": 0.28, "HISS": 0.26, "r²SCAN": 0.2, "r²SCAN+rVV10": 0.21, "RPBE": 0.28}], "agreement": {"margin": 0.05, "all methods": {"on_each_member's_sign": {"agree": 4, "disagree": 0}, "on_each_pair's_order": {"agree": 6, "disagree": 0}}, "HISS against HSE06": {"on_each_member's_sign": {"agree": 4, "disagree": 0}, "on_each_pair's_order": {"agree": 6, "disagree": 0}, "mean_difference": 0.0, "mean_absolute_difference_as_percent_of_the_mean_size": 8.2, "mean_absolute_difference_in_changes_between_members_as_percent_of_their_mean_size": 11.4}, "r²SCAN against HSE06": {"on_each_member's_sign": {"agree": 4, "disagree": 0}, "on_each_pair's_order": {"agree": 6, "disagree": 0}, "mean_difference": -0.02, "mean_absolute_difference_as_percent_of_the_mean_size": 22.4, "mean_absolute_difference_in_changes_between_members_as_percent_of_their_mean_size": 28.5}, "r²SCAN+rVV10 against HSE06": {"on_each_member's_sign": {"agree": 3, "disagree": 0}, "on_each_pair's_order": {"agree": 3, "disagree": 0}, "mean_difference": -0.0667, "mean_absolute_difference_as_percent_of_the_mean_size": 15.5, "mean_absolute_difference_in_changes_between_members_as_percent_of_their_mean_size": 10.9}, "RPBE against HSE06": {"on_each_member's_sign": {"agree": 3, "disagree": 0}, "on_each_pair's_order": {"agree": 3, "disagree": 0}, "mean_difference": 0.0133, "mean_absolute_difference_as_percent_of_the_mean_size": 3.1, "mean_absolute_difference_in_changes_between_members_as_percent_of_their_mean_size": 4.0}}}, {"quantity": "the top's height over the separated reactants, with the site neutral, any molecule in the gas and any carrier at the band edge of Si₀.₅Ge₀.₅, in eV", "methods_and_checks": ["Plane-wave PAW DFT, with waves that fade out about a cutoff of 510 eV and end at 561, the one k-point (¼, ¼, ¼) and 0.01 eV of Gaussian smearing. A learned potential proposed each route, and r²SCAN and HSE06 each relaxed its ends and its elastic band, unless a member's note says otherwise. The other hybrids are single points on HSE06's path, and the other functionals on r²SCAN's. Each member has its own lowest route, so the partner atoms can differ, as well as what the series changes. A route has a start and an end. Each is this route's own local minimum, with the reactants or the products side by side, and their lowest form can lie well under it. Against 10 measured activation energies of H₂'s reaction with dangling bonds and of the H's loss, with zero-point terms, HSE06 was 0.35 eV off on average (16% of their size). That missed our marks, but beat predicting no change between like cases. The others' mean misses were: HISS 0.36 eV (17%), r²SCAN 0.39 eV (18%). At the Si and Ge of a channel, its barriers counted from H₂ in the gas were on average 0.33 eV too low (21%), and its energies to free an H atom 0.48 eV too high (18%). Some of the measured barriers count from H₂ dissolved in the oxide, which could move that first error by 0.1 eV (6%) either way. Those are all in Si, SiGe, SiC or SiO₂, and no other material's, passivant's or step's energy was checked."], "members": [{"member": "HF", "note": "The step is Si–Si + HF → Si–F + H–Si.", "HSE06": 1.82, "HISS": 1.92, "r²SCAN": 1.47, "r²SCAN+rVV10": 1.32, "RPBE": 1.93}, {"member": "H₂", "note": "The step is Si–Si + H₂ → Si–H + H–Si.", "HSE06": 2.39, "HISS": 2.53, "r²SCAN": 2.25, "r²SCAN+rVV10": 2.15, "RPBE": 2.51}, {"member": "H₂O", "note": "The step is Si–Si + H₂O → Si–OH + H–Si.", "HSE06": 2.14, "HISS": 2.28, "r²SCAN": 1.81, "r²SCAN+rVV10": 1.6, "RPBE": 2.37}], "agreement": {"margin": 0.05, "all methods": {"on_each_member's_sign": {"agree": 3, "disagree": 0}, "on_each_pair's_order": {"agree": 3, "disagree": 0}}, "HISS against HSE06": {"on_each_member's_sign": {"agree": 3, "disagree": 0}, "on_each_pair's_order": {"agree": 3, "disagree": 0}, "mean_difference": 0.127, "mean_absolute_difference_as_percent_of_the_mean_size": 6.0, "mean_absolute_difference_in_changes_between_members_as_percent_of_their_mean_size": 7.0}, "r²SCAN against HSE06": {"on_each_member's_sign": {"agree": 3, "disagree": 0}, "on_each_pair's_order": {"agree": 3, "disagree": 0}, "mean_difference": -0.273, "mean_absolute_difference_as_percent_of_the_mean_size": 12.9, "mean_absolute_difference_in_changes_between_members_as_percent_of_their_mean_size": 36.8}, "r²SCAN+rVV10 against HSE06": {"on_each_member's_sign": {"agree": 3, "disagree": 0}, "on_each_pair's_order": {"agree": 3, "disagree": 0}, "mean_difference": -0.427, "mean_absolute_difference_as_percent_of_the_mean_size": 20.2, "mean_absolute_difference_in_changes_between_members_as_percent_of_their_mean_size": 52.6}, "RPBE against HSE06": {"on_each_member's_sign": {"agree": 3, "disagree": 0}, "on_each_pair's_order": {"agree": 3, "disagree": 0}, "mean_difference": 0.153, "mean_absolute_difference_as_percent_of_the_mean_size": 7.2, "mean_absolute_difference_in_changes_between_members_as_percent_of_their_mean_size": 21.1}}}]}